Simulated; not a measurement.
{"formula": "Mg2Au4ZnSn", "space_group": "R-3m", "property": "optical response and colour of a metal", "method": {"name": "r²SCAN", "program": "dft", "known_error": "In our tests on 21 metals, its reflectance near 633 nm missed the measured one by 4 percentage points in the median, but by 19 to 28 in copper, TiN and AuAl₂, and in an earlier test by 38 in VN."}, "notes": ["The spectrum is that of independent particles, without local fields or spin–orbit coupling. The free electrons' damping isn't calculated, but taken as 0.1 eV. The transitions between bands are smeared by 0.1 eV, and their lifetimes, which would smooth peaks and dips, are left out.", "A reflectance is a flat surface's at normal incidence, and the colour is that of its mirror reflection in daylight. They and ε are means over polarisations. The film is free-standing and has that mean ε, and the sunlight is AM1.5G. The sphere is far smaller than the wavelength, and a value for a range is a mean over photon energy.", "r²SCAN puts the filled d bands of Au too high, so any transitions from them begin too low, in a true metal by some tenths of an eV.", "The lowest plasmon is taken as the first energy at which ε₁ rises through zero with an ε₂ under 2, or under 5 if that zero is sharp. The strongest peak of energy loss can lie far higher. Over 8 eV ε₁ often grazes zero, so the plasmon can be many eV wide, and another zero could have counted. Its energy hasn't been tested against measurement."], "structure": {"cell": {"a": 4.615, "c": 23.376}, "sites": [["Mg", "6c", 0, 0, 0.2513], ["Au", "6c", 0, 0, 0.1155], ["Au", "6c", 0, 0, 0.3678], ["Zn", "3a", 0, 0, 0], ["Sn", "3b", 0, 0, 0.5]], "relaxed_in": "r²SCAN", "starting_structure": "a calculated one from the Alexandria database"}, "values": {"unscreened_plasma_energy_of_free_electrons_eV": 6.88, "least_unscreened_plasma_energy_over_polarisations_eV": 6.82, "polarisation_of_plasmon_and_onset": "none, as they are those of the mean ε", "lowest_plasmon_eV": 11.76, "interband_onset_eV": null, "reflectance_percent": {"450 nm": 79, "550 nm": 80, "633 nm": 77, "650 nm": 77}, "permittivity_at_633_nm": {"ε1": -24, "ε2": 25}, "interband_ε2": {"0.5 eV": 96, "0.75 eV": 59, "1 eV": 44, "1.25 eV": 54, "1.5 eV": 38, "2 eV": 23, "3 eV": 6.5, "5 eV": 3.7}, "plasmonic_quality_−ε1/ε2_at_633_nm": 0.98, "colour_CIELAB": {"L*": 91, "a*": -1, "b*": 0, "C*": 1}, "sunlight_absorbed_by_an_opaque_piece_percent": 21, "daylight_through_a_10_nm_film_percent": 17, "width_of_hyperbolic_range_eV": 0.0, "absorption_of_a_small_sphere_in_water_um2_per_um3": {"400 to 700 nm": 9.4, "700 to 1350 nm": 2.4}, "mean_interband_ε2_from_800_to_2500_nm": 54}, "ground_state": {"method": "r²SCAN", "program": "dft", "energy_above_hull_meV_per_atom": 61, "magnetic_order": "none"}, "notes_on_the_results": {"notes": ["The free electrons' plasma energy is 6.88 eV (6.9 across c and 6.8 along c). With the transitions between bands, the lowest plasmon lies at 11.76 eV, where the mean ε₁ rises through zero and ε₂, with the free electrons' part, is 1.5.", "The mean ε₂ of the transitions between bands is already over 1 at 0.3 eV, the lowest energy that is looked at, so no onset is given. A clear window, in which it stays under 1 just above the plasmon, is looked for only where the plasmon lies under 5 eV.", "At 633 nm, depending on the polarisation, it reflects 76% across c and 80% along c, a contrast of 4 points.", "Between 0.5 and 5 eV, a small sphere of it in water absorbs with its most prominent peak at 4.42 eV, where its cross-section for each volume is 143 μm² per μm³ and ε is −3.5 + 3.2i for the polarisation that absorbs most. The sphere's plasmon needs ε₁ near −3.5 and a small ε₂."]}, "run_times": {"this_property": ["r²SCAN single point with independent-particle optics (8 atoms, 500 k-points, 105 bands, k·p interpolation between the k-points): 86 s on 4 vCPUs (AMD EPYC)."]}}